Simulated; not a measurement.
{"material": "amorphous La₀.₅Sc₀.₅O₀.₉₁N₀.₃₉ on GaN", "family": "amorphous insulators on GaN and silicon carbide", "design": {"channel": "GaN", "host": "La", "guest": "Sc", "share": 0.5, "nitrogen": 0.3}, "what": "one periodic stack of amorphous La₀.₅Sc₀.₅O₀.₉₁N₀.₃₉ and GaN(0001), with two interfaces", "formula": "Ga120La23Sc23H18N140O48", "method": "Quenched from the melt with the learned potential PET-MAD, and partly relaxed in r²SCAN with the channel's inner planes held. The barriers use this stack's line-up, HSE06 edges for the channel, and dielectric-dependent PBE0 edges for the vibrating glass. The channel is two mirrored halves, whose backs are capped with hydrogen and face each other across a gap.", "check_against_measurements": {"summary": "Barriers for holes were compared with 18 photoemission values from three groups, mostly of simple oxides on GaN. A change of insulator within one group's values was 0.63 eV off, against 1.03 eV for predicting no change, but among the metal oxides alone it was hardly better than predicting no change. Barriers for electrons failed the same check (1.6 eV off, no better than no change), and oxynitrides, the interface's own dipole and the other properties are unchecked.", "properties": {"barrier for holes": {"bar": "missed, with an error in a change of 0.63 eV, where 0.5 was allowed and predicting no change gives 1.03", "least_change_taken_as_resolved": "0.65 eV"}}, "failed": {"barrier for electrons": "an error in a change of 1.63 eV, against a bar of 0.50 and 1.60 for predicting no change"}}, "known_limit": "Against 12 measured cases on GaN and SiC, ten of this method's conduction edges were within about 0.8 eV, as often high as low. MgO's was about 3 eV too low, and that of an oxide of Al and Ti 1.5 eV too high. So a change in the barrier for electrons between insulators was no better than predicting none.", "caveats": ["By our own rule, a cell is partly crystallised if its cations' strongest Bragg peak is over half a perfect crystal's. Glassy ones have 0.15 to 0.4 of it, and some lie between.", "The hybrid's gaps of these glasses can miss those of real films by about 2 eV either way. Silica's is 9.9 eV against a measured 8.9 (Afanas'ev and Stesmans, 2000), and MgO's barriers on GaN are 2.3 eV for holes and 0.1 for electrons, against a measured 1.2 and 2.8 (Supardan and colleagues, 2019)."], "against_photoemission": "This very pair wasn't compared. In the check's La₂O₃ on GaN, the barrier for holes is 0.97 eV below one group's measured value. Nitrogen moves the valence edge, and this design may miss by another amount.", "quench_ps": 13.8, "partly_crystallised": false, "strongest_bragg_peak_of_the_cations": 0.206, "barriers_ev": {"electrons": 0.83, "holes": -0.382}, "r2scan_gap_at_one_k_point_ev": 1.606, "largest_force_left_ev_angstrom": 0.08, "structure_from_learned_potential": {"lattice_angstrom": [[9.567, 5.524, 0.0], [-9.567, 5.524, 0.0], [0.0, 0.0, 48.403]], "sites_fractional": [["Ga", 0.0014, 0.5, 0.5758], ["Ga", 0.1689, 0.8333, 0.5727], ["Ga", 0.0109, 0.0001, 0.5824], ["Ga", 0.1593, 0.327, 0.5806], ["Ga", 0.3353, 0.6719, 0.5789], ["Ga", 0.3409, 0.1776, 0.5805], ["Ga", 0.4968, 0.5119, 0.5818], ["Ga", 0.6758, 0.8536, 0.5783], ["Ga", 0.5217, 0.9993, 0.5809], ["Ga", 0.6719, 0.3309, 0.5825], ["Ga", 0.8273, 0.6595, 0.5842], ["Ga", 0.8164, 0.1531, 0.5779], ["N", 0.1701, 0.6686, 0.5642], ["N", 0.3432, 0.0025, 0.5703], ["N", 0.1711, 0.167, 0.5667], ["N", 0.3254, 0.4983, 0.5672], ["N", 0.5013, 0.8314, 0.5645], ["N", 0.5087, 0.3455, 0.5683], ["N", 0.6696, 0.6767, 0.5687], ["N", 0.8487, 0.0047, 0.5653], ["N", 0.6631, 0.1691, 0.5643], ["N", 0.8318, 0.5004, 0.5666], ["N", 0.998, 0.8279, 0.5673], ["N", 0.991, 0.3249, 0.5665], ["Ga", 0.1676, 0.6659, 0.5242], ["Ga", 0.3371, 0.0027, 0.5262], ["Ga", 0.1665, 0.1665, 0.5265], ["Ga", 0.3325, 0.4992, 0.5266], ["Ga", 0.5001, 0.8331, 0.525], ["Ga", 0.5026, 0.3362, 0.5273], ["Ga", 0.6671, 0.6678, 0.5272], ["Ga", 0.8358, 0.0006, 0.5254], ["Ga", 0.6664, 0.168, 0.525], ["Ga", 0.8316, 0.5, 0.5264], ["Ga", 0.9966, 0.8323, 0.5262], ["Ga", 0.999, 0.3312, 0.5259], ["N", 0.0, 0.5, 0.5128], ["N", 0.1667, 0.8333, 0.5128], ["N", 0.0, 0.0, 0.5128], ["N", 0.1667, 0.3333, 0.5128], ["N", 0.3333, 0.6667, 0.5128], ["N", 0.3333, 0.1667, 0.5128], ["N", 0.5, 0.5, 0.5128], ["N", 0.6667, 0.8333, 0.5128], ["N", 0.5, 0.0, 0.5128], ["N", 0.6667, 0.3333, 0.5128], ["N", 0.8333, 0.6667, 0.5128], ["N", 0.8333, 0.1667, 0.5128], ["Ga", 0.0, 0.5, 0.4724], ["Ga", 0.1667, 0.8333, 0.4724], ["Ga", 0.0, 0.0, 0.4724], ["Ga", 0.1667, 0.3333, 0.4724], ["Ga", 0.3333, 0.6667, 0.4724], ["Ga", 0.3333, 0.1667, 0.4724], ["Ga", 0.5, 0.5, 0.4724], ["Ga", 0.6667, 0.8333, 0.4724], ["Ga", 0.5, 0.0, 0.4724], ["Ga", 0.6667, 0.3333, 0.4724], ["Ga", 0.8333, 0.6667, 0.4724], ["Ga", 0.8333, 0.1667, 0.4724], ["N", 0.1667, 0.6667, 0.4591], ["N", 0.3333, 1.0, 0.4591], ["N", 0.1667, 0.1667, 0.4591], ["N", 0.3333, 0.5, 0.4591], ["N", 0.5, 0.8333, 0.4591], ["N", 0.5, 0.3333, 0.4591], ["N", 0.6667, 0.6667, 0.4591], ["N", 0.8333, 1.0, 0.4591], ["N", 0.6667, 0.1667, 0.4591], ["N", 0.8333, 0.5, 0.4591], ["N", 0.0, 0.8333, 0.4591], ["N", 1.0, 0.3333, 0.4591], ["Ga", 0.1667, 0.6667, 0.4187], ["Ga", 0.3333, 1.0, 0.4187], ["Ga", 0.1667, 0.1667, 0.4187], ["Ga", 0.3333, 0.5, 0.4187], ["Ga", 0.5, 0.8333, 0.4187], ["Ga", 0.5, 0.3333, 0.4187], ["Ga", 0.6667, 0.6667, 0.4187], ["Ga", 0.8333, 1.0, 0.4187], ["Ga", 0.6667, 0.1667, 0.4187], ["Ga", 0.8333, 0.5, 0.4187], ["Ga", 0.0, 0.8333, 0.4187], ["Ga", 1.0, 0.3333, 0.4187], ["N", 0.0, 0.5, 0.4055], ["N", 0.1667, 0.8333, 0.4055], ["N", 0.0, 0.0, 0.4055], ["N", 0.1667, 0.3333, 0.4055], ["N", 0.3333, 0.6667, 0.4055], ["N", 0.3333, 0.1667, 0.4055], ["N", 0.5, 0.5, 0.4055], ["N", 0.6667, 0.8333, 0.4055], ["N", 0.5, 0.0, 0.4055], ["N", 0.6667, 0.3333, 0.4055], ["N", 0.8333, 0.6667, 0.4055], ["N", 0.8333, 0.1667, 0.4055], ["Ga", 0.0, 0.5, 0.365], ["Ga", 0.1667, 0.8333, 0.365], ["Ga", 0.0, 0.0, 0.365], ["Ga", 0.1667, 0.3333, 0.365], ["Ga", 0.3333, 0.6667, 0.365], ["Ga", 0.3333, 0.1667, 0.365], ["Ga", 0.5, 0.5, 0.365], ["Ga", 0.6667, 0.8333, 0.365], ["Ga", 0.5, 0.0, 0.365], ["Ga", 0.6667, 0.3333, 0.365], ["Ga", 0.8333, 0.6667, 0.365], ["Ga", 0.8333, 0.1667, 0.365], ["N", 0.1667, 0.6667, 0.3518], ["N", 0.3333, 1.0, 0.3518], ["N", 0.1667, 0.1667, 0.3518], ["N", 0.3333, 0.5, 0.3518], ["N", 0.5, 0.8333, 0.3518], ["N", 0.5, 0.3333, 0.3518], ["N", 0.6667, 0.6667, 0.3518], ["N", 0.8333, 1.0, 0.3518], ["N", 0.6667, 0.1667, 0.3518], ["N", 0.8333, 0.5, 0.3518], ["N", 0.0, 0.8333, 0.3518], ["N", 1.0, 0.3333, 0.3518], ["H", 0.3333, 1.0, 0.3307], ["H", 0.1667, 0.1667, 0.3307], ["H", 0.3333, 0.5, 0.3307], ["H", 0.5, 0.8333, 0.3307], ["H", 0.6667, 0.6667, 0.3307], ["H", 0.6667, 0.1667, 0.3307], ["H", 0.8333, 0.5, 0.3307], ["H", 0.0, 0.8333, 0.3307], ["H", 1.0, 0.3333, 0.3307], ["Ga", 0.9793, 0.4847, 0.9999], ["Ga", 0.1584, 0.821, 0.995], ["Ga", 0.0096, 0.0049, 0.9988], ["Ga", 0.1713, 0.3292, 0.0012], ["Ga", 0.3323, 0.6623, 0.9968], ["Ga", 0.3489, 0.1672, 0.9964], ["Ga", 0.5019, 0.4981, 0.0079], ["Ga", 0.6632, 0.8299, 0.9967], ["Ga", 0.4937, 0.9904, 0.0012], ["Ga", 0.6886, 0.3428, 0.0004], ["Ga", 0.8366, 0.6722, 0.9997], ["Ga", 0.8312, 0.1647, 0.0072], ["N", 0.1594, 0.6536, 0.0103], ["N", 0.3264, 0.9921, 0.0121], ["N", 0.1798, 0.1679, 0.0133], ["N", 0.3349, 0.5001, 0.0137], ["N", 0.4972, 0.8255, 0.0132], ["N", 0.512, 0.3343, 0.0127], ["N", 0.6682, 0.6684, 0.013], ["N", 0.8333, 0.997, 0.0126], ["N", 0.662, 0.1624, 0.0138], ["N", 0.836, 0.5116, 0.0165], ["N", 0.0023, 0.8352, 0.0127], ["N", 0.0019, 0.3307, 0.0136], ["Ga", 0.1661, 0.6663, 0.052], ["Ga", 0.3306, 0.9984, 0.0526], ["Ga", 0.1687, 0.166, 0.0532], ["Ga", 0.332, 0.5012, 0.0545], ["Ga", 0.4996, 0.8315, 0.0532], ["Ga", 0.5006, 0.3305, 0.0541], ["Ga", 0.6696, 0.6693, 0.0541], ["Ga", 0.8336, 0.9973, 0.0538], ["Ga", 0.6641, 0.1655, 0.0547], ["Ga", 0.834, 0.5022, 0.0552], ["Ga", 0.0015, 0.8336, 0.0529], ["Ga", 0.002, 0.3352, 0.0546], ["N", 0.0, 0.5, 0.0669], ["N", 0.1667, 0.8333, 0.0669], ["N", 0.0, 0.0, 0.0669], ["N", 0.1667, 0.3333, 0.0669], ["N", 0.3333, 0.6667, 0.0669], ["N", 0.3333, 0.1667, 0.0669], ["N", 0.5, 0.5, 0.0669], ["N", 0.6667, 0.8333, 0.0669], ["N", 0.5, 0.0, 0.0669], ["N", 0.6667, 0.3333, 0.0669], ["N", 0.8333, 0.6667, 0.0669], ["N", 0.8333, 0.1667, 0.0669], ["Ga", 0.0, 0.5, 0.1073], ["Ga", 0.1667, 0.8333, 0.1073], ["Ga", 0.0, 0.0, 0.1073], ["Ga", 0.1667, 0.3333, 0.1073], ["Ga", 0.3333, 0.6667, 0.1073], ["Ga", 0.3333, 0.1667, 0.1073], ["Ga", 0.5, 0.5, 0.1073], ["Ga", 0.6667, 0.8333, 0.1073], ["Ga", 0.5, 0.0, 0.1073], ["Ga", 0.6667, 0.3333, 0.1073], ["Ga", 0.8333, 0.6667, 0.1073], ["Ga", 0.8333, 0.1667, 0.1073], ["N", 0.1667, 0.6667, 0.1205], ["N", 0.3333, 1.0, 0.1205], ["N", 0.1667, 0.1667, 0.1205], ["N", 0.3333, 0.5, 0.1205], ["N", 0.5, 0.8333, 0.1205], ["N", 0.5, 0.3333, 0.1205], ["N", 0.6667, 0.6667, 0.1205], ["N", 0.8333, 1.0, 0.1205], ["N", 0.6667, 0.1667, 0.1205], ["N", 0.8333, 0.5, 0.1205], ["N", 0.0, 0.8333, 0.1205], ["N", 1.0, 0.3333, 0.1205], ["Ga", 0.1667, 0.6667, 0.161], ["Ga", 0.3333, 1.0, 0.161], ["Ga", 0.1667, 0.1667, 0.161], ["Ga", 0.3333, 0.5, 0.161], ["Ga", 0.5, 0.8333, 0.161], ["Ga", 0.5, 0.3333, 0.161], ["Ga", 0.6667, 0.6667, 0.161], ["Ga", 0.8333, 1.0, 0.161], ["Ga", 0.6667, 0.1667, 0.161], ["Ga", 0.8333, 0.5, 0.161], ["Ga", 0.0, 0.8333, 0.161], ["Ga", 1.0, 0.3333, 0.161], ["N", 0.0, 0.5, 0.1742], ["N", 0.1667, 0.8333, 0.1742], ["N", 0.0, 0.0, 0.1742], ["N", 0.1667, 0.3333, 0.1742], ["N", 0.3333, 0.6667, 0.1742], ["N", 0.3333, 0.1667, 0.1742], ["N", 0.5, 0.5, 0.1742], ["N", 0.6667, 0.8333, 0.1742], ["N", 0.5, 0.0, 0.1742], ["N", 0.6667, 0.3333, 0.1742], ["N", 0.8333, 0.6667, 0.1742], ["N", 0.8333, 0.1667, 0.1742], ["Ga", 0.0, 0.5, 0.2146], ["Ga", 0.1667, 0.8333, 0.2146], ["Ga", 0.0, 0.0, 0.2146], ["Ga", 0.1667, 0.3333, 0.2146], ["Ga", 0.3333, 0.6667, 0.2146], ["Ga", 0.3333, 0.1667, 0.2146], ["Ga", 0.5, 0.5, 0.2146], ["Ga", 0.6667, 0.8333, 0.2146], ["Ga", 0.5, 0.0, 0.2146], ["Ga", 0.6667, 0.3333, 0.2146], ["Ga", 0.8333, 0.6667, 0.2146], ["Ga", 0.8333, 0.1667, 0.2146], ["N", 0.1667, 0.6667, 0.2279], ["N", 0.3333, 1.0, 0.2279], ["N", 0.1667, 0.1667, 0.2279], ["N", 0.3333, 0.5, 0.2279], ["N", 0.5, 0.8333, 0.2279], ["N", 0.5, 0.3333, 0.2279], ["N", 0.6667, 0.6667, 0.2279], ["N", 0.8333, 1.0, 0.2279], ["N", 0.6667, 0.1667, 0.2279], ["N", 0.8333, 0.5, 0.2279], ["N", 0.0, 0.8333, 0.2279], ["N", 1.0, 0.3333, 0.2279], ["H", 0.3333, 1.0, 0.2489], ["H", 0.1667, 0.1667, 0.2489], ["H", 0.3333, 0.5, 0.2489], ["H", 0.5, 0.8333, 0.2489], ["H", 0.6667, 0.6667, 0.2489], ["H", 0.6667, 0.1667, 0.2489], ["H", 0.8333, 0.5, 0.2489], ["H", 0.0, 0.8333, 0.2489], ["H", 1.0, 0.3333, 0.2489], ["O", 0.0374, 0.5318, 0.6127], ["O", 0.9788, 0.9897, 0.8538], ["O", 0.2323, 0.1468, 0.6871], ["N", 0.8459, 0.1596, 0.7957], ["O", 0.608, 0.64, 0.7673], ["La", 0.5456, 0.3897, 0.6412], ["O", 0.3901, 0.9046, 0.909], ["Sc", 0.1405, 0.0935, 0.763], ["O", 0.1933, 0.338, 0.964], ["O", 0.1884, 0.7799, 0.84], ["N", 0.0201, 0.9898, 0.6213], ["O", 0.3478, 0.7143, 0.6162], ["O", 0.4959, 0.4119, 0.8136], ["Sc", 0.1431, 0.5674, 0.7545], ["O", 0.1214, 0.3138, 0.6183], ["O", 0.6401, 0.8922, 0.823], ["Sc", 0.0975, 0.156, 0.8774], ["Sc", 0.651, 0.5299, 0.7389], ["Sc", 0.0109, 0.873, 0.9384], ["O", 0.3024, 0.0575, 0.7845], ["O", 0.951, 0.0502, 0.7446], ["O", 0.9286, 0.873, 0.7923], ["N", 0.1875, 0.0252, 0.914], ["Sc", 0.9566, 0.3323, 0.8793], ["O", 0.858, 0.6442, 0.7364], ["Sc", 0.0403, 0.2784, 0.8115], ["O", 0.2943, 0.533, 0.7409], ["Sc", 0.3557, 0.1809, 0.8929], ["La", 0.6645, 0.6494, 0.9282], ["O", 0.3198, 0.335, 0.907], ["La", 0.8418, 0.0502, 0.9363], ["O", 0.362, 0.5741, 0.8153], ["O", 0.4589, 0.8549, 0.7691], ["N", 0.9825, 0.4952, 0.6701], ["O", 0.5515, 0.2206, 0.8964], ["N", 0.7567, 0.1825, 0.8667], ["Sc", 0.8721, 0.4853, 0.6339], ["La", 0.6921, 0.6314, 0.8123], ["O", 0.6299, 0.8928, 0.9038], ["O", 0.4968, 0.9122, 0.6664], ["O", 0.9667, 0.436, 0.733], ["Sc", 0.9042, 0.8156, 0.6434], ["N", 0.6921, 0.3049, 0.6213], ["La", 0.2022, 0.4629, 0.9263], ["Sc", 0.4933, 0.8304, 0.9401], ["N", 0.4004, 0.1883, 0.9575], ["N", 0.2834, 0.1825, 0.8553], ["O", 0.8389, 0.6761, 0.9605], ["Sc", 0.7084, 0.1061, 0.8272], ["Sc", 0.4849, 0.2431, 0.7947], ["O", 0.059, 0.2631, 0.6837], ["O", 0.06, 0.4532, 0.7934], ["La", 0.4431, 0.8081, 0.7103], ["Sc", 0.599, 0.0604, 0.8953], ["La", 0.0068, 0.0175, 0.7009], ["O", 0.2749, 0.2551, 0.7416], ["O", 0.8512, 0.8352, 0.9113], ["Sc", 0.2143, 0.1887, 0.9427], ["Sc", 0.9271, 0.329, 0.6946], ["O", 0.3811, 0.616, 0.6772], ["O", 0.2994, 0.5999, 0.8843], ["La", 0.0178, 0.6694, 0.7018], ["N", 0.8227, 0.3821, 0.9692], ["N", 0.1354, 0.7955, 0.9554], ["N", 0.0157, 0.2264, 0.9076], ["N", 0.6581, 0.8213, 0.9583], ["O", 0.2193, 0.7272, 0.725], ["O", 0.5325, 0.4541, 0.7048], ["O", 0.4692, 0.9612, 0.964], ["O", 0.0453, 0.8501, 0.6735], ["La", 0.553, 0.773, 0.6415], ["O", 0.688, 0.142, 0.9303], ["La", 0.154, 0.9908, 0.8278], ["Sc", 0.9797, 0.7535, 0.7688], ["O", 0.9465, 0.4903, 0.8537], ["La", 0.3644, 0.4452, 0.7771], ["La", 0.748, 0.8568, 0.8676], ["O", 0.4352, 0.9975, 0.726], ["La", 0.8038, 0.3459, 0.7753], ["N", 0.1468, 0.7281, 0.7811], ["La", 0.7704, 0.9457, 0.7752], ["La", 0.3792, 0.4631, 0.8567], ["La", 0.9229, 0.1271, 0.6388], ["La", 0.1862, 0.7201, 0.8862], ["O", 0.4805, 0.541, 0.6194], ["N", 0.8041, 0.6259, 0.6236], ["N", 0.4898, 0.1842, 0.6674], ["Sc", 0.3156, 0.9716, 0.9413], ["O", 0.7795, 0.1721, 0.6735], ["Sc", 0.6139, 0.1199, 0.6505], ["N", 0.6365, 0.611, 0.8604], ["O", 0.0226, 0.5145, 0.9117], ["Sc", 0.0425, 0.6018, 0.8176], ["Sc", 0.9088, 0.546, 0.9421], ["La", 0.1929, 0.5192, 0.642], ["La", 0.4483, 0.2006, 0.714], ["O", 0.0881, 0.308, 0.8523], ["O", 0.7264, 0.4693, 0.9221], ["La", 0.3937, 0.7885, 0.8114], ["O", 0.3447, 0.651, 0.9582], ["N", 0.0234, 0.0311, 0.9607], ["Sc", 0.2931, 0.9014, 0.7566], ["N", 0.6768, 0.0042, 0.609], ["O", 0.3567, 0.2052, 0.618], ["N", 0.6364, 0.2348, 0.8157], ["O", 0.1157, 0.9164, 0.742], ["O", 0.81, 0.9022, 0.665], ["La", 0.2617, 0.0343, 0.6495], ["Sc", 0.6232, 0.2756, 0.9387], ["La", 0.2938, 0.4002, 0.7024], ["O", 0.8649, 0.5754, 0.8001], ["O", 0.1664, 0.2177, 0.7962], ["N", 0.596, 0.3452, 0.759], ["La", 0.6975, 0.3726, 0.8581]]}, "structure_after_r2scan": {"lattice_angstrom": [[9.567, 5.524, 0.0], [-9.567, 5.524, 0.0], [0.0, 0.0, 48.403]], "sites_fractional": [["Ga", 0.9978, 0.4996, 0.5762], ["Ga", 0.168, 0.8333, 0.5732], ["Ga", 0.0065, 0.0006, 0.582], ["Ga", 0.159, 0.3288, 0.581], ["Ga", 0.3324, 0.6715, 0.5792], ["Ga", 0.3372, 0.1725, 0.5819], ["Ga", 0.4964, 0.517, 0.5817], ["Ga", 0.6743, 0.8543, 0.5787], ["Ga", 0.5203, 0.9997, 0.5809], ["Ga", 0.6689, 0.3312, 0.5825], ["Ga", 0.8264, 0.6629, 0.5844], ["Ga", 0.8147, 0.1527, 0.5776], ["N", 0.1671, 0.6675, 0.5644], ["N", 0.3422, 0.0019, 0.5695], ["N", 0.1708, 0.1682, 0.5672], ["N", 0.324, 0.4994, 0.567], ["N", 0.4988, 0.8309, 0.5646], ["N", 0.5037, 0.3449, 0.5693], ["N", 0.669, 0.6783, 0.5682], ["N", 0.8454, 0.0049, 0.5646], ["N", 0.6618, 0.1702, 0.5642], ["N", 0.8293, 0.5013, 0.5667], ["N", 0.9979, 0.8295, 0.5673], ["N", 0.99, 0.3255, 0.5667], ["Ga", 0.1673, 0.6659, 0.5246], ["Ga", 0.3371, 0.0028, 0.5265], ["Ga", 0.1669, 0.1669, 0.527], ["Ga", 0.3321, 0.4993, 0.5267], ["Ga", 0.4998, 0.833, 0.5253], ["Ga", 0.5016, 0.336, 0.5279], ["Ga", 0.6673, 0.6683, 0.5273], ["Ga", 0.8354, 0.0005, 0.5253], ["Ga", 0.6662, 0.1681, 0.5251], ["Ga", 0.8311, 0.5002, 0.5267], ["Ga", 0.9967, 0.8323, 0.5264], ["Ga", 0.9988, 0.3312, 0.5262], ["N", 0.0, 0.5, 0.5128], ["N", 0.1667, 0.8333, 0.5128], ["N", 0.0, 0.0, 0.5128], ["N", 0.1667, 0.3333, 0.5128], ["N", 0.3333, 0.6667, 0.5128], ["N", 0.3333, 0.1667, 0.5128], ["N", 0.5, 0.5, 0.5128], ["N", 0.6667, 0.8333, 0.5128], ["N", 0.5, 0.0, 0.5128], ["N", 0.6667, 0.3333, 0.5128], ["N", 0.8333, 0.6667, 0.5128], ["N", 0.8333, 0.1667, 0.5128], ["Ga", 0.0, 0.5, 0.4724], ["Ga", 0.1667, 0.8333, 0.4724], ["Ga", 0.0, 0.0, 0.4724], ["Ga", 0.1667, 0.3333, 0.4724], ["Ga", 0.3333, 0.6667, 0.4724], ["Ga", 0.3333, 0.1667, 0.4724], ["Ga", 0.5, 0.5, 0.4724], ["Ga", 0.6667, 0.8333, 0.4724], ["Ga", 0.5, 0.0, 0.4724], ["Ga", 0.6667, 0.3333, 0.4724], ["Ga", 0.8333, 0.6667, 0.4724], ["Ga", 0.8333, 0.1667, 0.4724], ["N", 0.1667, 0.6667, 0.4591], ["N", 0.3333, 1.0, 0.4591], ["N", 0.1667, 0.1667, 0.4591], ["N", 0.3333, 0.5, 0.4591], ["N", 0.5, 0.8333, 0.4591], ["N", 0.5, 0.3333, 0.4591], ["N", 0.6667, 0.6667, 0.4591], ["N", 0.8333, 1.0, 0.4591], ["N", 0.6667, 0.1667, 0.4591], ["N", 0.8333, 0.5, 0.4591], ["N", 0.0, 0.8333, 0.4591], ["N", 1.0, 0.3333, 0.4591], ["Ga", 0.1667, 0.6667, 0.4187], ["Ga", 0.3333, 1.0, 0.4187], ["Ga", 0.1667, 0.1667, 0.4187], ["Ga", 0.3333, 0.5, 0.4187], ["Ga", 0.5, 0.8333, 0.4187], ["Ga", 0.5, 0.3333, 0.4187], ["Ga", 0.6667, 0.6667, 0.4187], ["Ga", 0.8333, 1.0, 0.4187], ["Ga", 0.6667, 0.1667, 0.4187], ["Ga", 0.8333, 0.5, 0.4187], ["Ga", 0.0, 0.8333, 0.4187], ["Ga", 1.0, 0.3333, 0.4187], ["N", 0.0, 0.5, 0.4055], ["N", 0.1667, 0.8333, 0.4055], ["N", 0.0, 0.0, 0.4055], ["N", 0.1667, 0.3333, 0.4055], ["N", 0.3333, 0.6667, 0.4055], ["N", 0.3333, 0.1667, 0.4055], ["N", 0.5, 0.5, 0.4055], ["N", 0.6667, 0.8333, 0.4055], ["N", 0.5, 0.0, 0.4055], ["N", 0.6667, 0.3333, 0.4055], ["N", 0.8333, 0.6667, 0.4055], ["N", 0.8333, 0.1667, 0.4055], ["Ga", 0.0, 0.5, 0.365], ["Ga", 0.1667, 0.8333, 0.365], ["Ga", 0.0, 0.0, 0.365], ["Ga", 0.1667, 0.3333, 0.365], ["Ga", 0.3333, 0.6667, 0.365], ["Ga", 0.3333, 0.1667, 0.365], ["Ga", 0.5, 0.5, 0.365], ["Ga", 0.6667, 0.8333, 0.365], ["Ga", 0.5, 0.0, 0.365], ["Ga", 0.6667, 0.3333, 0.365], ["Ga", 0.8333, 0.6667, 0.365], ["Ga", 0.8333, 0.1667, 0.365], ["N", 0.1667, 0.6667, 0.3518], ["N", 0.3333, 1.0, 0.3518], ["N", 0.1667, 0.1667, 0.3518], ["N", 0.3333, 0.5, 0.3518], ["N", 0.5, 0.8333, 0.3518], ["N", 0.5, 0.3333, 0.3518], ["N", 0.6667, 0.6667, 0.3518], ["N", 0.8333, 1.0, 0.3518], ["N", 0.6667, 0.1667, 0.3518], ["N", 0.8333, 0.5, 0.3518], ["N", 0.0, 0.8333, 0.3518], ["N", 1.0, 0.3333, 0.3518], ["H", 0.3333, 1.0, 0.3307], ["H", 0.1667, 0.1667, 0.3307], ["H", 0.3333, 0.5, 0.3307], ["H", 0.5, 0.8333, 0.3307], ["H", 0.6667, 0.6667, 0.3307], ["H", 0.6667, 0.1667, 0.3307], ["H", 0.8333, 0.5, 0.3307], ["H", 0.0, 0.8333, 0.3307], ["H", 1.0, 0.3333, 0.3307], ["Ga", 0.9798, 0.4857, 0.9999], ["Ga", 0.1567, 0.8198, 0.9951], ["Ga", 0.0089, 0.0042, 0.9984], ["Ga", 0.1726, 0.3286, 0.0009], ["Ga", 0.3302, 0.6613, 0.997], ["Ga", 0.3476, 0.1667, 0.9963], ["Ga", 0.5013, 0.4984, 0.0071], ["Ga", 0.6598, 0.8271, 0.9963], ["Ga", 0.4921, 0.9892, 0.0007], ["Ga", 0.6886, 0.3428, 0.0004], ["Ga", 0.8355, 0.6714, 0.9994], ["Ga", 0.8309, 0.1659, 0.0064], ["N", 0.1591, 0.6542, 0.0108], ["N", 0.3263, 0.9919, 0.0121], ["N", 0.1783, 0.1667, 0.0134], ["N", 0.3347, 0.5, 0.0137], ["N", 0.4958, 0.8249, 0.0133], ["N", 0.5114, 0.3345, 0.0125], ["N", 0.6681, 0.6679, 0.013], ["N", 0.832, 0.9972, 0.0119], ["N", 0.6611, 0.1619, 0.0136], ["N", 0.8358, 0.5114, 0.0165], ["N", 0.0009, 0.8344, 0.0126], ["N", 0.0027, 0.3308, 0.0133], ["Ga", 0.166, 0.6662, 0.052], ["Ga", 0.3305, 0.9982, 0.0523], ["Ga", 0.1685, 0.1656, 0.0531], ["Ga", 0.3322, 0.5012, 0.0542], ["Ga", 0.4993, 0.8316, 0.053], ["Ga", 0.5006, 0.3309, 0.0537], ["Ga", 0.6694, 0.669, 0.0538], ["Ga", 0.8333, 0.9975, 0.0532], ["Ga", 0.6637, 0.1653, 0.0544], ["Ga", 0.8339, 0.5024, 0.0551], ["Ga", 0.0013, 0.8334, 0.0526], ["Ga", 0.0021, 0.335, 0.0543], ["N", 0.0, 0.5, 0.0669], ["N", 0.1667, 0.8333, 0.0669], ["N", 0.0, 0.0, 0.0669], ["N", 0.1667, 0.3333, 0.0669], ["N", 0.3333, 0.6667, 0.0669], ["N", 0.3333, 0.1667, 0.0669], ["N", 0.5, 0.5, 0.0669], ["N", 0.6667, 0.8333, 0.0669], ["N", 0.5, 0.0, 0.0669], ["N", 0.6667, 0.3333, 0.0669], ["N", 0.8333, 0.6667, 0.0669], ["N", 0.8333, 0.1667, 0.0669], ["Ga", 0.0, 0.5, 0.1073], ["Ga", 0.1667, 0.8333, 0.1073], ["Ga", 0.0, 0.0, 0.1073], ["Ga", 0.1667, 0.3333, 0.1073], ["Ga", 0.3333, 0.6667, 0.1073], ["Ga", 0.3333, 0.1667, 0.1073], ["Ga", 0.5, 0.5, 0.1073], ["Ga", 0.6667, 0.8333, 0.1073], ["Ga", 0.5, 0.0, 0.1073], ["Ga", 0.6667, 0.3333, 0.1073], ["Ga", 0.8333, 0.6667, 0.1073], ["Ga", 0.8333, 0.1667, 0.1073], ["N", 0.1667, 0.6667, 0.1205], ["N", 0.3333, 1.0, 0.1205], ["N", 0.1667, 0.1667, 0.1205], ["N", 0.3333, 0.5, 0.1205], ["N", 0.5, 0.8333, 0.1205], ["N", 0.5, 0.3333, 0.1205], ["N", 0.6667, 0.6667, 0.1205], ["N", 0.8333, 1.0, 0.1205], ["N", 0.6667, 0.1667, 0.1205], ["N", 0.8333, 0.5, 0.1205], ["N", 0.0, 0.8333, 0.1205], ["N", 1.0, 0.3333, 0.1205], ["Ga", 0.1667, 0.6667, 0.161], ["Ga", 0.3333, 1.0, 0.161], ["Ga", 0.1667, 0.1667, 0.161], ["Ga", 0.3333, 0.5, 0.161], ["Ga", 0.5, 0.8333, 0.161], ["Ga", 0.5, 0.3333, 0.161], ["Ga", 0.6667, 0.6667, 0.161], ["Ga", 0.8333, 1.0, 0.161], ["Ga", 0.6667, 0.1667, 0.161], ["Ga", 0.8333, 0.5, 0.161], ["Ga", 0.0, 0.8333, 0.161], ["Ga", 1.0, 0.3333, 0.161], ["N", 0.0, 0.5, 0.1742], ["N", 0.1667, 0.8333, 0.1742], ["N", 0.0, 0.0, 0.1742], ["N", 0.1667, 0.3333, 0.1742], ["N", 0.3333, 0.6667, 0.1742], ["N", 0.3333, 0.1667, 0.1742], ["N", 0.5, 0.5, 0.1742], ["N", 0.6667, 0.8333, 0.1742], ["N", 0.5, 0.0, 0.1742], ["N", 0.6667, 0.3333, 0.1742], ["N", 0.8333, 0.6667, 0.1742], ["N", 0.8333, 0.1667, 0.1742], ["Ga", 0.0, 0.5, 0.2146], ["Ga", 0.1667, 0.8333, 0.2146], ["Ga", 0.0, 0.0, 0.2146], ["Ga", 0.1667, 0.3333, 0.2146], ["Ga", 0.3333, 0.6667, 0.2146], ["Ga", 0.3333, 0.1667, 0.2146], ["Ga", 0.5, 0.5, 0.2146], ["Ga", 0.6667, 0.8333, 0.2146], ["Ga", 0.5, 0.0, 0.2146], ["Ga", 0.6667, 0.3333, 0.2146], ["Ga", 0.8333, 0.6667, 0.2146], ["Ga", 0.8333, 0.1667, 0.2146], ["N", 0.1667, 0.6667, 0.2279], ["N", 0.3333, 1.0, 0.2279], ["N", 0.1667, 0.1667, 0.2279], ["N", 0.3333, 0.5, 0.2279], ["N", 0.5, 0.8333, 0.2279], ["N", 0.5, 0.3333, 0.2279], ["N", 0.6667, 0.6667, 0.2279], ["N", 0.8333, 1.0, 0.2279], ["N", 0.6667, 0.1667, 0.2279], ["N", 0.8333, 0.5, 0.2279], ["N", 0.0, 0.8333, 0.2279], ["N", 1.0, 0.3333, 0.2279], ["H", 0.3333, 1.0, 0.2489], ["H", 0.1667, 0.1667, 0.2489], ["H", 0.3333, 0.5, 0.2489], ["H", 0.5, 0.8333, 0.2489], ["H", 0.6667, 0.6667, 0.2489], ["H", 0.6667, 0.1667, 0.2489], ["H", 0.8333, 0.5, 0.2489], ["H", 0.0, 0.8333, 0.2489], ["H", 1.0, 0.3333, 0.2489], ["O", 0.0235, 0.5286, 0.6131], ["O", 0.9671, 0.9873, 0.8555], ["O", 0.2345, 0.1665, 0.687], ["N", 0.8196, 0.1648, 0.7978], ["O", 0.5998, 0.6687, 0.7718], ["La", 0.5295, 0.3883, 0.6398], ["O", 0.387, 0.9043, 0.9088], ["Sc", 0.1039, 0.086, 0.7653], ["O", 0.2034, 0.3343, 0.9641], ["O", 0.191, 0.7806, 0.8405], ["N", 0.9991, 0.9894, 0.6204], ["O", 0.3361, 0.7128, 0.6162], ["O", 0.4601, 0.4182, 0.8164], ["Sc", 0.119, 0.5661, 0.7551], ["O", 0.1233, 0.3218, 0.6185], ["O", 0.6136, 0.8987, 0.8254], ["Sc", 0.0921, 0.1575, 0.8777], ["Sc", 0.6323, 0.5487, 0.7442], ["Sc", 0.0065, 0.8688, 0.9378], ["O", 0.2816, 0.0607, 0.7853], ["O", 0.9215, 0.0457, 0.7443], ["O", 0.9308, 0.8947, 0.7925], ["N", 0.1825, 0.0148, 0.9136], ["Sc", 0.9493, 0.33, 0.8807], ["O", 0.8363, 0.633, 0.7412], ["Sc", 0.0176, 0.283, 0.813], ["O", 0.2768, 0.5407, 0.7431], ["Sc", 0.3445, 0.1649, 0.8899], ["La", 0.6608, 0.6455, 0.9268], ["O", 0.2977, 0.3129, 0.9041], ["La", 0.8334, 0.0438, 0.9369], ["O", 0.3147, 0.5635, 0.8157], ["O", 0.4503, 0.8786, 0.7649], ["N", 0.9664, 0.5025, 0.6712], ["O", 0.5414, 0.2182, 0.8981], ["N", 0.7506, 0.1859, 0.8678], ["Sc", 0.8604, 0.4895, 0.6346], ["La", 0.6712, 0.6143, 0.8139], ["O", 0.6286, 0.8962, 0.9045], ["O", 0.464, 0.9314, 0.6635], ["O", 0.9425, 0.433, 0.7338], ["Sc", 0.9014, 0.8241, 0.6443], ["N", 0.683, 0.3061, 0.6214], ["La", 0.195, 0.4543, 0.9268], ["Sc", 0.4825, 0.821, 0.9396], ["N", 0.3976, 0.1858, 0.9576], ["N", 0.2793, 0.17, 0.8519], ["O", 0.8347, 0.6701, 0.9604], ["Sc", 0.6823, 0.114, 0.829], ["Sc", 0.4531, 0.2432, 0.8027], ["O", 0.056, 0.2855, 0.6827], ["O", 0.0317, 0.4513, 0.7932], ["La", 0.4195, 0.8204, 0.7114], ["Sc", 0.5957, 0.0619, 0.8961], ["La", 0.0088, 0.0345, 0.702], ["O", 0.2353, 0.2458, 0.7412], ["O", 0.8455, 0.8334, 0.9114], ["Sc", 0.2115, 0.1815, 0.9415], ["Sc", 0.9133, 0.3343, 0.6954], ["O", 0.3705, 0.6341, 0.6776], ["O", 0.3042, 0.602, 0.8883], ["La", 0.99, 0.6715, 0.7039], ["N", 0.8231, 0.3813, 0.9694], ["N", 0.1315, 0.7929, 0.9558], ["N", 0.0052, 0.2188, 0.9083], ["N", 0.6466, 0.8108, 0.958], ["O", 0.1922, 0.7237, 0.7255], ["O", 0.5122, 0.4742, 0.7112], ["O", 0.4654, 0.9555, 0.9637], ["O", 0.0432, 0.8617, 0.6754], ["La", 0.5387, 0.7868, 0.6425], ["O", 0.6852, 0.1446, 0.9311], ["La", 0.1322, 0.9716, 0.8281], ["Sc", 0.9626, 0.7552, 0.7713], ["O", 0.9505, 0.5001, 0.8561], ["La", 0.3362, 0.4344, 0.7774], ["La", 0.7363, 0.8589, 0.8671], ["O", 0.3799, 0.9974, 0.721], ["La", 0.7794, 0.3553, 0.7775], ["N", 0.136, 0.7339, 0.782], ["La", 0.7471, 0.9464, 0.7767], ["La", 0.3607, 0.4614, 0.8565], ["La", 0.9185, 0.1313, 0.6393], ["La", 0.183, 0.716, 0.8863], ["O", 0.4825, 0.5543, 0.6189], ["N", 0.8036, 0.6351, 0.6237], ["N", 0.5051, 0.2177, 0.6719], ["Sc", 0.3114, 0.9677, 0.9411], ["O", 0.7717, 0.1701, 0.6751], ["Sc", 0.6127, 0.1391, 0.6526], ["N", 0.6282, 0.6065, 0.8626], ["O", 0.0213, 0.5101, 0.9127], ["Sc", 0.0376, 0.6026, 0.8187], ["Sc", 0.9078, 0.5441, 0.9422], ["La", 0.1772, 0.521, 0.6433], ["La", 0.4368, 0.2241, 0.7185], ["O", 0.0809, 0.3082, 0.8537], ["O", 0.7295, 0.4674, 0.9202], ["La", 0.3792, 0.7871, 0.8081], ["O", 0.3321, 0.6456, 0.9587], ["N", 0.0228, 0.0272, 0.9603], ["Sc", 0.2683, 0.9089, 0.7563], ["N", 0.6748, 0.0031, 0.6084], ["O", 0.3518, 0.1788, 0.6197], ["N", 0.6245, 0.2604, 0.8203], ["O", 0.087, 0.912, 0.7428], ["O", 0.8077, 0.9108, 0.6659], ["La", 0.2813, 0.0302, 0.6573], ["Sc", 0.617, 0.2735, 0.9385], ["La", 0.2806, 0.4155, 0.7037], ["O", 0.862, 0.5875, 0.8029], ["O", 0.1404, 0.2242, 0.796], ["N", 0.5628, 0.3636, 0.7656], ["La", 0.7025, 0.3946, 0.8641]]}, "definitions": "The barrier for holes is the channel's valence edge less the insulator's, and that for electrons is the insulator's conduction edge less the channel's. By our own rule, the glass's valence edge passes over one filled level for every 20 anions, which in oxides usually puts it 0.2 to 0.7 eV under the highest, and with nitrogen can put it further. Its conduction edge passes over up to as many empty levels that are spread over fewer than ten atoms.", "run_times": ["r²SCAN and HSE06 on the channel's crystal (4 atoms): 11 s on 16 vCPUs (Intel Xeon).", "melt, quench and vibrations of the glass with PET-MAD, 6 runs (97 atoms): 1,672 to 2,139 s each on 4 vCPUs (AMD EPYC).", "r²SCAN relaxation of the glass in the DFT code, 6 runs (97 atoms): 268 to 889 s each on 16 vCPUs (AMD EPYC).", "levels of the glass in the DFT code, once with HSE06 and twice with dielectric-dependent PBE0, 6 runs (97 atoms): 283 to 752 s each on 16 vCPUs (AMD EPYC).", "melt and quench of the insulator on the channel with PET-MAD, 10 runs (282 atoms): 1,044 to 1,842 s each on 16 vCPUs (AMD EPYC, Intel Xeon).", "r²SCAN relaxation of the stack in the DFT code, 10 runs (372 atoms): 539 to 1,372 s each on 16 vCPUs (AMD EPYC, Intel Xeon)."]}